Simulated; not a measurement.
{"title": "Pd dissolved in Al₃Sc", "series": ["Guests in Al₃Sc, on the Al site", "Guests in Al₃Sc, on the Sc site", "Pd in intermetallic compounds, on a host atom's site"], "method": "Plane-wave PAW DFT in our DFT code, in a neutral periodic cell of the ideal crystal, of fixed size, at 0 K, with no zero-point energy or spin–orbit coupling. The learned potential PET-OMat-S 1.0 proposed starting structures, and gives none of the values. r²SCAN relaxed them with quicker settings: a 2×2×2 k-mesh, a smearing of 0.2 eV, coarser grids, larger cores for a host's late metals, and plane waves that fade out around 390 eV. r²SCAN's energies are single points at those structures, on a 6×6×6 mesh (interpolated from a coarser one) with that cutoff at 390 eV and a search for lower electronic and magnetic states, and are extrapolated from a smearing of 0.1 eV to none. PBEsol, RPBE and optB86b-vdW gave single points on the coarse mesh, with spin only where r²SCAN has moments and with those structures stretched to each one's own lattice, and take r²SCAN's correction for the mesh.", "definitions": "A solution energy is that of putting one guest atom in the crystal, and is positive where that costs energy. The guest comes from face-centred cubic Pd. A removed host atom goes to a reservoir at either of two limits. Each is where the host meets that pure element (face-centred cubic Al; hexagonal close-packed Sc) or, if that comes first, where the other element's vacancies cost nothing. Each method has its own limits, which are named as in r²SCAN. These are outer bounds, which ignore antisites, the host's other compounds and any that the guest would form. A relaxation volume is by how much the defect would swell a free crystal, from the cell's pressure. The strain energy is roughly what that swelling would take off the solution energy, and hasn't been taken off. A route's highest saddle includes the making of any vacancy, and so is its activation energy in equilibrium, along its easiest direction. Routes and sites that aren't listed aren't compared, and may be lower.", "known_errors": "These solution energies haven't been checked against measurements. In compounds, activation energies were on average 51% off the measured ones, and 9 of 10 were too high. That misses our mark for the values. In tests, a final mesh 1.6 times as dense moved 9 solution energies by 0.03 eV on average (0.9% of their size, and 0.06 eV at most). Cells of twice the size moved 15 solution energies by 0.05 eV on average (1.4% of their size, and 0.19 eV at most). VASP in our DFT code's place moved 9 solution energies by 0.01 eV on average (0.3% of their size, and 0.03 eV at most).", "host": {"name": "Al₃Sc", "structure": "Cu₃Au type", "space_group": "Pm-3m (221)", "r²SCAN lattice constants, Å": [4.087, 4.087, 4.087], "r²SCAN bulk modulus, GPa": 94, "supercell": "108 sites, at least 12.26 Å from their images", "formation energy, eV per atom": {"r²SCAN": -0.49, "PBEsol": -0.47, "RPBE": -0.44, "optB86b-vdW": -0.48}, "r²SCAN mean Bader charges, e": {"Al": -0.42, "Sc": 1.25}, "r²SCAN chemical potentials, in eV from the pure elements'": {"Al-rich": {"Al": 0.0, "Sc": -1.97}, "Sc-rich": {"Al": -0.66, "Sc": 0.0}}}, "sites": {"on the Al site": {"solution energy, eV": {"against pure Al": {"r²SCAN": -1.24, "PBEsol": -1.23, "RPBE": -1.23, "optB86b-vdW": -1.2}, "Al-rich": {"r²SCAN": -1.24, "PBEsol": -1.23, "RPBE": -1.23, "optB86b-vdW": -1.2}, "Sc-rich": {"r²SCAN": -1.9, "PBEsol": -1.86, "RPBE": -1.81, "optB86b-vdW": -1.84}}, "agreement": "r²SCAN, PBEsol, RPBE and optB86b-vdW put its value against pure Al from -1.24 to -1.20 eV, a spread of 3% of r²SCAN's value.", "in r²SCAN": {"guest's nearest atoms' distances, Å": {"Al": [2.8, 2.8, 2.8, 2.8, 2.8, 2.8, 2.8, 2.8], "Sc": [2.95, 2.96, 2.96, 2.96]}, "guest's Bader charge, e": -1.84, "guest's Bader volume, Å³": 24.5, "guest's moment, μB": 0.0, "relaxation volume, Å³": -1.2, "those distances in the perfect crystal, Å": {"Al": [2.89, 2.89, 2.89, 2.89, 2.89, 2.89, 2.89, 2.89], "Sc": [2.89, 2.89, 2.89, 2.89]}, "guest's distance from the site, Å": 0.0, "largest move of a host atom, Å": 0.09, "strain energy of the fixed cell, eV": 0.0, "atoms around the guest (x y z from it, Å)": "Al 0.00 1.99 1.98; Al -1.99 0.00 1.98; Al 1.99 0.00 1.98; Al 0.00 -1.99 1.98; Al 0.00 1.99 -1.98; Al -1.99 0.00 -1.98; Al 1.99 0.00 -1.98; Al 0.00 -1.99 -1.98; Sc -2.09 2.09 0.00; Sc 2.09 2.09 0.00; Sc -2.09 -2.09 0.00; Sc 2.09 -2.09 0.00"}}, "on the Sc site": {"solution energy, eV": {"against pure Sc": {"r²SCAN": 1.32, "PBEsol": 1.24, "RPBE": 1.0, "optB86b-vdW": 1.24}, "Al-rich": {"r²SCAN": -0.64, "PBEsol": -0.65, "RPBE": -0.74, "optB86b-vdW": -0.68}, "Sc-rich": {"r²SCAN": 1.32, "PBEsol": 1.24, "RPBE": 1.0, "optB86b-vdW": 1.24}}, "agreement": "r²SCAN, PBEsol, RPBE and optB86b-vdW put its value against pure Sc from 1.00 to 1.32 eV, a spread of 24% of r²SCAN's value.", "in r²SCAN": {"guest's nearest atoms' distances, Å": {"Al": [2.51, 2.51, 2.51, 2.51, 2.88, 2.88, 2.88, 2.89]}, "guest's Bader charge, e": -2.25, "guest's Bader volume, Å³": 26.2, "guest's moment, μB": 0.0, "relaxation volume, Å³": -1.3, "those distances in the perfect crystal, Å": {"Al": [2.89, 2.89, 2.89, 2.89, 2.89, 2.89, 2.89, 2.89, 2.89, 2.89, 2.89, 2.89]}, "guest's distance from the site, Å": 0.68, "largest move of a host atom, Å": 0.09, "strain energy of the fixed cell, eV": 0.0, "atoms around the guest (x y z from it, Å)": "Al -2.09 0.00 1.39; Al 0.00 -2.09 1.39; Al 0.00 2.09 1.39; Al 2.09 0.00 1.39; Al -1.98 -1.98 -0.69; Al -1.98 1.98 -0.69; Al 1.98 -1.98 -0.69; Al 1.98 1.98 -0.69; Al -1.98 0.00 -2.68; Al 0.00 -1.98 -2.68; Al 1.99 0.00 -2.68; Al 0.00 1.99 -2.68; Sc 0.00 0.00 3.43"}}}, "compared": {"Al-rich": {"lowest of these sites": {"r²SCAN": "Al site", "PBEsol": "Al site", "RPBE": "Al site", "optB86b-vdW": "Al site"}, "each route's highest saddle over the guest on its lowest site, eV": {"by Al vacancies": {"r²SCAN": 2.91, "PBEsol": 3.06, "RPBE": 2.6, "optB86b-vdW": 2.87}}}, "Sc-rich": {"lowest of these sites": {"r²SCAN": "Al site", "PBEsol": "Al site", "RPBE": "Al site", "optB86b-vdW": "Al site"}, "each route's highest saddle over the guest on its lowest site, eV": {"by Al vacancies": {"r²SCAN": 2.26, "PBEsol": 2.43, "RPBE": 2.01, "optB86b-vdW": 2.23}}}}, "run_times": ["r²SCAN relaxation of the perfect supercell, in our DFT code (108 atoms): 33 s on 16 vCPUs (AMD EPYC).", "r²SCAN single points at the full cutoff, on the fine mesh with a search for lower electronic states, and on the coarse mesh, in our DFT code, 3 runs (108 atoms): 324 to 453 s each on 16 vCPUs (AMD EPYC, Intel Xeon).", "single points in PBEsol, RPBE, optB86b-vdW, in our DFT code, 3 runs (108 atoms): 71 to 87 s each on 8 vCPUs (AMD EPYC).", "relaxations of a reference crystal or molecule in each functional, in our DFT code, 8 runs (1 to 4 atoms): 5 to 22 s each on 8 vCPUs (AMD EPYC, Intel Xeon).", "a search for single sites' forms with the learned potential PET-OMat-S 1.0, which only proposes structures, 2 runs (108 atoms): 32 to 52 s each on 4 vCPUs (Intel Xeon).", "r²SCAN relaxations of one site, in our DFT code, 2 runs (108 atoms): 38 to 39 s each on 8 vCPUs (AMD EPYC)."]}